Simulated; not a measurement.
{"formula": "CsTl(BH4)2", "space_group": "R-3m", "property": "refractive index and optical absorption", "method": {"name": "r²SCAN with spin–orbit coupling, by independent particles, with the shift that would give HSE06's gap without the coupling, and without excitons, local fields or phonons", "program": "dft", "known_error": "In our tests it missed 15 measured gaps of compounds of Tl, Pb or Bi by 0.4 eV on average, mostly too low, and eight refractive indices were 4% too high."}, "notes": ["Each transition is smeared by 0.1 eV, which limits how well an onset is placed.", "The remaining notes are on the crystal's structure and ground state.", "The gap in r²SCAN is typically 20 to 30% too narrow, by our tests.", "With spin–orbit coupling a gap in r²SCAN is usually too narrow, so it needn't be nearer the real one than the gap without."], "values": {"refractive_index_at_long_wavelengths": 1.7, "electronic_permittivity": 2.89, "refractive_index_at_589_nm": 1.74, "refractive_index_at_589_nm_by_polarisation": {"across c": 1.74, "along c": 1.72}, "birefringence_at_long_wavelengths": 0.015, "birefringence_at_589_nm": 0.017, "abbe_number": 29, "onset_of_direct_absorption_at_1_per_μm_eV": 5.23, "onset_above_band_gap_eV": 0.03, "onset_of_direct_absorption_at_10_per_μm_eV": 5.46, "direct_absorption_at_589_nm_per_μm": 0, "efficiency_of_an_ideal_solar_cell_0.5_μm_thick_by_direct_absorption_percent": 0.0}, "structure": {"cell": {"a": 5.018, "c": 24.082}, "sites": [["Cs", "3a", 0, 0, 0], ["Tl", "3b", 0, 0, 0.5], ["B", "6c", 0, 0, 0.2435], ["H", "6c", 0, 0, 0.2945], ["H", "18h", 0.1332, 0.8668, 0.7734]], "relaxed_in": "r²SCAN", "starting_structure": "a calculated one from the Alexandria database"}, "ground_state": {"method": "r²SCAN", "program": "dft", "energy_above_hull_meV_per_atom": 10, "magnetic_order": "none"}, "notes_on_the_results": {"notes": ["Every transition is moved up by 0.63 eV, which without the coupling would make the least direct gap 5.63 eV, as in HSE06. The coupling narrows r²SCAN's least direct gap by 0.43 eV, to 4.58 eV, which the shift makes 5.20 eV. It narrows r²SCAN's band gap by 0.43 eV, and the same change turns the 5.63 eV in HSE06 into 5.20 eV.", "The polarisations' onsets lie close together: their spread, from where one reaches 1 per μm to where all do, is 0.04 eV.", "Up to 12 eV, the mean ε₂, smoothed by 0.1 eV, has peaks of 2.7 at 5.6 eV, 3.4 at 6.3 eV, 4.5 at 7.4 eV and 2.5 at 10.6 eV.", "Without the coupling, by the same functional and shift, absorption would reach 1 per μm at 5.71 eV, which is 0.08 eV above its band gap of 5.63 eV; the spread between polarisations would be 0.21 eV; the index at 589 nm would be 1.72; the Abbe number would be 31.8; a film's efficiency would be 0.0%."]}, "run_times": {"this_property": ["r²SCAN single point, 2 runs (12 atoms): 7 s (64 k-points) and 10 s (256 k-points) on 4 vCPUs (Intel Xeon).", "HSE06 single point with band energies (12 atoms, 32 k-points, bands at 3 k-points): 11 s on 16 vCPUs (Intel Xeon).", "r²SCAN+SOC single point with band energies (12 atoms, 64 k-points, with a search for the band edges over many further k-points): 6 s on 16 vCPUs (Intel Xeon).", "r²SCAN+SOC single point with independent-particle optics (12 atoms, 108 k-points, 13,500-point k-mesh for the optics, 112 bands): 8.7 min on 16 vCPUs (Intel Xeon).", "r²SCAN single point with independent-particle optics (12 atoms, 108 k-points, 13,500-point k-mesh for the optics, 56 bands): 46 s on 16 vCPUs (Intel Xeon).", "r²SCAN single point with independent-particle optics (12 atoms, 108 k-points, 56 bands, k·p interpolation between the k-points): 28 s on 4 vCPUs (Intel Xeon).", "Together these used 2.7 vCPU-hours."]}}